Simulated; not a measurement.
{"formula": "Cd3Te2Se", "space_group": "Cc", "property": "self-trapping of a carrier as a small polaron", "of": {"carrier": "hole"}, "method": {"name": "r²SCAN+rVV10 supercell at one k-point, searched from several distortions in PBEsol, with the carrier's self-interaction avoided by taking its energy from an orbital of the distorted, neutral cell and its forces from a run with a twentieth of it", "program": "VASP 6.6.1, with our DFT code for the permittivities", "known_error": "In 34 cases in oxides and halides, of which only three were free holes, it agreed with measurement on whether a carrier traps itself."}, "notes": ["Only a few of the crystal's bonds and sites were distorted, so a trap elsewhere isn't ruled out.", "The values leave out spin–orbit coupling.", "The remaining notes are on the crystal's structure and ground state.", "Without spin–orbit coupling, a narrow gap in r²SCAN+rVV10 of a compound of Sb, Te, Hg or Tl can be too wide as well as too narrow.", "With spin–orbit coupling a gap in r²SCAN+rVV10 is usually too narrow, so it needn't be nearer the real one than the gap without."], "caution": "Some of these results are doubtful; see the notes after them.", "structure": {"cell": {"a": 7.808, "b": 13.531, "c": 7.801, "beta": 109.37}, "sites": [["Cd", "4a", 0, 0.0756, 0], ["Cd", "4a", 0.0038, 0.2404, 0.5182], ["Cd", "4a", 0.0236, 0.4164, 0.0196], ["Te", "4a", 0.3831, 0.0846, 0.1373], ["Te", "4a", 0.3844, 0.2533, 0.6368], ["Se", "4a", 0.3839, 0.42, 0.138]], "relaxed_in": "r²SCAN+rVV10", "starting_structure": "a calculated one from the Alexandria database"}, "values": {"trapping_energy_eV": 0.0}, "ground_state": {"method": "r²SCAN+rVV10", "program": "our DFT code", "energy_above_hull_meV_per_atom": 7, "magnetic_order": "none"}, "notes_on_the_results": {"notes": ["The supercell has 48 atoms, and its images lie 11.9 Å apart. In that cell, at one mean-value k-point, away from Γ, VASP relaxed five starting distortions with PBEsol, in which none bound the hole, and then the likeliest of them with r²SCAN+rVV10. In r²SCAN+rVV10, at that k-point, the undistorted cell's highest filled orbital is 62% on Te, 20% on Se and 18% on Cd, counting only what lies within spheres about the atoms.", "No self-trapped hole was found. From the likeliest starting structure it spread too far to count as localised in both functionals, even when the forces that it exerts on the atoms were artificially increased. So the trapping energy is given as 0. A large polaron, wider than the cell, isn't ruled out.", "A starting distortion around a single atom was calculated for Te and Se, and for no other element. The valence-band top is mixed with Cd's 4d levels, which r²SCAN+rVV10 puts too high. That favours a free hole, so a hole that would trap itself may have been missed."]}, "run_times": {"this_property": ["Our DFT code, r²SCAN single point, 2 runs (12 atoms): 49 s (3×3×3 k-mesh) and 52 s (108 k-points) on 4 vCPUs.", "Our DFT code, r²SCAN single point with band energies, 2 runs (12 atoms, 3×3×3 k-mesh): 15 s (bands at 5 k-points) and 65 s (bands at 80 k-points) on 4 vCPUs.", "Our DFT code, r²SCAN DFPT Γ-point phonons, permittivity and Born charges with their ground state (12 atoms, 4×4×4 k-mesh, 6×6×6 k-mesh for the density and further k-points of its own for the field's response): 17 s on one H100 GPU.", "pydefect, finite-size charge corrections: 2 s on 4 vCPUs (Intel Xeon)."]}}